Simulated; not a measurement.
{"formula": "NiAlCrO4", "space_group": "P4_1", "property": "electric field gradients and quadrupole couplings", "method": {"name": "r²SCAN+U (U = 2.4 eV on Ni and 1 eV on Cr)", "program": "our DFT code", "known_error": "In our tests on 74 crystals, none a known magnet or with a U, 83 quadrupole couplings lay typically 10% from the measured ones, but small ones can be far off, and in four salts with nearly degenerate d orbitals Fe's Mössbauer splittings were mostly 1.6 to 3 times too large."}, "notes": ["The gradients are for atoms at rest. Vzz is the tensor's principal value of largest size. A coupling is the size of eQVzz/h, for the isotope's tabulated quadrupole moment Q (Stone, IAEA, INDC(NDS)-0833, 2021). A site's number counts its element's sites in the structure's order.", "The gradient at Ni is less sure than the known error says. In our repeats of gradients over 0.3 × 10²¹ V/m² that passed our other checks, our DFT code's and VASP's sizes differed by over a quarter at 17 of 48 sites of Ni and 12 of 44 of Ir, against 4% of all others.", "The gradients are those of the magnetic state, whose order, uneven filling of the orbitals or slight distortion can give a site a gradient or an asymmetry that the structure's symmetry forbids. Where it makes a site's atoms differ, the largest is given. An NQR line leaves out the hyperfine field of that order, which would split it.", "The remaining notes are on the crystal's structure and ground state.", "In our tests on oxides, the gap in r²SCAN with a U missed measured ones by 0.5 eV on average, and was about as often too wide as too narrow.", "r²SCAN+U can choose the wrong magnetic order, or give one to a crystal that really has none.", "With a U, an order of the d orbitals can distort a crystal far more than it really does."], "caution": "Some of these results are doubtful; see the notes after them.", "values": {"sites": {"Ni": {"Vzz_1e21_V_per_m2": 5.66, "asymmetry": 0.35, "isotope": "61Ni", "quadrupole_coupling_size_MHz": 22.2, "highest_NQR_line_MHz": 11.3}, "Al": {"Vzz_1e21_V_per_m2": -0.66, "asymmetry": 0.78, "Vzz_axis": "at 36° to its shortest bond (to O)", "isotope": "27Al", "quadrupole_coupling_size_MHz": 2.34, "highest_NQR_line_MHz": 0.642}, "Cr": {"Vzz_1e21_V_per_m2": -1.78, "asymmetry": 0.24, "isotope": "53Cr", "quadrupole_coupling_size_MHz": 6.47, "highest_NQR_line_MHz": 3.27}, "O1": {"Vzz_1e21_V_per_m2": 2.11, "asymmetry": 0.84, "isotope": "17O", "quadrupole_coupling_size_MHz": 1.31, "highest_NQR_line_MHz": 0.355}, "O2": {"Vzz_1e21_V_per_m2": 1.2, "asymmetry": 0.85, "isotope": "17O", "quadrupole_coupling_size_MHz": 0.743, "highest_NQR_line_MHz": 0.201}, "O3": {"Vzz_1e21_V_per_m2": 2.31, "asymmetry": 0.45, "isotope": "17O", "quadrupole_coupling_size_MHz": 1.43, "highest_NQR_line_MHz": 0.414}, "O4": {"Vzz_1e21_V_per_m2": 1.75, "asymmetry": 0.93, "isotope": "17O", "quadrupole_coupling_size_MHz": 1.08, "highest_NQR_line_MHz": 0.289}}}, "structure": {"cell": {"a": 5.771, "c": 8.297}, "sites": [["Ni", "4a", 0.2389, 0.2565, 0], ["Al", "4a", 0.2579, 0.5101, 0.3772], ["Cr", "4a", 0.0104, 0.7411, 0.1193], ["O", "4a", 0.0277, 0.2689, 0.3805], ["O", "4a", 0.035, 0.7528, 0.3581], ["O", "4a", 0.2487, 0.4871, 0.6084], ["O", "4a", 0.2729, 0.5197, 0.1481]], "relaxed_in": "r²SCAN+U (U = 2.4 eV on Ni and 1 eV on Cr)", "starting_structure": "a calculated one from the Open Quantum Materials Database"}, "ground_state": {"method": "r²SCAN+U", "program": "our DFT code", "energy_above_hull_meV_per_atom": 35, "magnetic_order": "ferrimagnetic"}, "notes_on_the_results": {"notes": ["By Löwdin's projections, Al's p orbital along the axis of Vzz holds 0.45 electrons, and the two across it 0.45 each on average. These counts move charge from anions to cations, so they compare only between sites with like neighbours, and to about 0.03 electron. In our tests an imbalance of under 0.2 electron followed the gradient poorly.", "Where the asymmetry is near 1, Vzz's sign and axis say little.", "The remaining notes are on the crystal's structure and ground state.", "The crystal's relaxation began in space group P4_122 with 28 atoms in the primitive cell, and didn't keep that symmetry.", "The electrons with a U may settle in several states, and this is the lowest that a search found in this cell."]}, "run_times": {"this_property": ["Our DFT code, r²SCAN+U single point with electric field gradients (28 atoms, 150 k-points, spin-polarised): 66 s on 16 vCPUs (AMD EPYC).", "Our DFT code, r²SCAN+U single point (28 atoms, 150 k-points, spin-polarised): 78 s on 16 vCPUs (AMD EPYC).", "Together these used 38 vCPU-minutes."]}}